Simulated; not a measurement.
{"formula": "Ca2RhIrSn4", "space_group": "Amm2", "property": "electric field gradients and quadrupole couplings", "method": {"name": "r²SCAN", "program": "dft", "known_error": "These runs use's own PAW data, which differ from the ground state's."}, "notes": ["The gradients are for atoms at rest. Vzz is the tensor's principal value of largest size. A coupling is the size of eQVzz/h, for the isotope's tabulated quadrupole moment Q (Stone, IAEA, INDC(NDS)-0833, 2021). A site's number counts its element's sites in the structure's order.", "Spin–orbit coupling is left out, which can move the gradients at and beside Ir and Sn. In our tests it moved some heavy elements' by next to nothing, and Bi's in Bi₂Se₃ by over half."], "caution": "Some of these results are doubtful; see the notes after them.", "structure": {"cell": {"a": 7.526, "b": 4.344, "c": 10.875}, "sites": [["Ca", "2a", 0, 0, 0], ["Ca", "2b", 0.5, 0, 0.1338], ["Rh", "2a", 0, 0, 0.2771], ["Ir", "2b", 0.5, 0, 0.8555], ["Sn", "4c", 0.2021, 0, 0.7107], ["Sn", "4c", 0.2963, 0, 0.4202]], "relaxed_in": "r²SCAN", "starting_structure": "a calculated one from the Open Quantum Materials Database"}, "values": {"sites": {"Ca1": {"Vzz_1e21_V_per_m2": -2.75, "asymmetry": 0.97, "isotope": "43Ca", "quadrupole_coupling_size_MHz": 2.71, "highest_NQR_line_MHz": 0.522}, "Ca2": {"Vzz_1e21_V_per_m2": -3.24, "asymmetry": 0.8, "isotope": "43Ca", "quadrupole_coupling_size_MHz": 3.2, "highest_NQR_line_MHz": 0.639}, "Rh": {"Vzz_1e21_V_per_m2": -3.47, "asymmetry": 0.96}, "Ir": {"Vzz_1e21_V_per_m2": -9.81, "asymmetry": 0.58, "Vzz_axis": "along b", "isotope": "191Ir", "quadrupole_coupling_size_MHz": 193, "highest_NQR_line_MHz": 102}, "Sn1": {"Vzz_1e21_V_per_m2": 14.6, "asymmetry": 0.33}, "Sn2": {"Vzz_1e21_V_per_m2": 15.8, "asymmetry": 0.21}}}, "ground_state": {"method": "r²SCAN", "program": "dft", "energy_above_hull_meV_per_atom": 2, "magnetic_order": "none"}, "notes_on_the_results": {"notes": ["By Löwdin's projections in the DFT code, Ir's d orbitals hold 8.24 electrons, and dxy + dx²−y² − (dxz + dyz)/2 − dz² is −0.06, with z along the axis of Vzz. These counts move charge from anions to cations, so they compare only between sites with like neighbours, and to about 0.03 electron. A positive imbalance makes Vzz more positive, but uneven p orbitals, which aren't counted, often outweigh it.", "The gradient at Ir is less sure than the known error says.", "At Ca1, Ca2, Rh, Sn1 and Sn2, a coarser mesh of k-points may change the gradient by up to a quarter, or by 0.04 × 10²¹ V/m² where it is small.", "Where the asymmetry is near 1, Vzz's sign and axis say little."]}, "run_times": {"this_property": ["r²SCAN single point with electric field gradients (8 atoms, 2,240 k-points): 2.1 min on 4 vCPUs (Intel Xeon).", "r²SCAN single point with electric field gradients on a coarser k-mesh as a check (8 atoms, 1,080 k-points): 2.8 min on 4 vCPUs (Intel Xeon).", "r²SCAN single point (8 atoms, 540 k-points): 46 s on 4 vCPUs (AMD EPYC).", "Together these used 23 vCPU-minutes."]}}